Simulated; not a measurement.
{"formula": "BaMgNiF6", "space_group": "P-31c", "property": "surface energy and band edges", "of": {"face": "(1 0 -1 1)", "terminations": ["F, with F at 0.32 Å and Ni at 0.62 Å beneath it as cut", "F, with F at 0.33 Å and Mg at 0.60 Å beneath it as cut"]}, "method": {"name": "r²SCAN+U (U = 2.4 eV on Ni) on a slab, with HSE06 for the band edges that are marked so", "program": "dft", "known_error": "Magnets with a gap are untested, and on ten faces of other crystals ionisation energies were on average 0.8 eV too low in r²SCAN and 0.4 eV off in HSE06, and up to 1.7 and 1.1 too low. No slab in those tests had a U."}, "notes": ["The slab was started in the crystal's magnetic order, and no other was tried at the face.", "The band edges are the crystal's own, and leave out the face's states in the gap, which either side may hold.", "The moments are sizes, for each element's outermost atoms, however deep those lie. Each is within a sphere whose radius is about 0.4 of its atom's shortest bond, so a change in that bond at the face changes the value by that alone.", "The cut parts a slightly buckled plane of atoms, and a face that ends in the whole plane can have very different values.", "The cut breaks 4.7 Mg–F (1.99 Å), 4.7 Ni–F (2.01 Å) and 3.1 Ba–F (2.61 Å) bonds per nm², for the two new faces together.", "The slab's two sides differ, so its energy and stress are their means, and any pair of numbers is in the order of the terminations.", "With a U, the d or f electrons at a face may have several states, and no other was sought.", "The slab is bare and stoichiometric. A learned potential (PET-OMat) chose its cut and starting positions, from which r²SCAN+U relaxed it, with its middle held. A reconstruction may have been missed.", "The remaining notes are on the crystal's structure and ground state.", "In our tests on five chlorides and bromides, the gap in r²SCAN with a U was up to 1.5 eV too narrow. We have tested no fluoride, whose gap may be several eV too narrow.", "r²SCAN+U can choose the wrong magnetic order, or give one to a crystal that really has none."], "caution": "The crystal's structure or ground state is in some doubt; see the notes after the results.", "structure": {"cell": {"a": 5.296, "c": 11.162}, "sites": [["Ba", "2b", 0, 0, 0], ["Mg", "2c", "1/3", "2/3", 0.25], ["Ni", "2d", "2/3", "1/3", 0.25], ["F", "12i", 0.0032, 0.3791, 0.1502]], "relaxed_in": "r²SCAN+U (U = 2.4 eV on Ni)", "starting_structure": "a calculated one from the Alexandria database", "slab": {"atoms": 90, "thickness_A": 21.2, "surface_cell": {"a": 5.3, "b": 12.35, "gamma": 77.6}}}, "values": {"mean_surface_energy_J_per_m2": 0.71, "ionisation_energy_eV": [7.48, 7.49], "electron_affinity_eV": [2.0, 2.01], "ionisation_energy_hse06_eV": [8.0, 8.04], "electron_affinity_hse06_eV": [1.43, 1.47], "filled_surface_states_above_valence_top_eV": 0.3, "empty_surface_states_below_conduction_bottom_eV": 1.21, "mean_tensile_surface_stress_averaged_over_directions_N_per_m": 0.4, "outer_atoms_move_out_from_slab_middle_A": [{"F": 0.07}, {"F": 0.15}], "moment_within_spheres_of_topmost_atoms_μB": [{"Ni": 1.66}, {"Ni": 1.74}], "their_moment_within_spheres_in_the_crystal_μB": [{"Ni": 1.75}, {"Ni": 1.75}]}, "ground_state": {"method": "r²SCAN+U", "program": "dft", "energy_above_hull_meV_per_atom": 28, "magnetic_order": "ferromagnetic", "kind_of_order_is_decided_in_this_method": false}, "notes_on_the_results": {"notes": ["Another cut of this face gives 0.66 J/m², as the mean of its two sides.", "The remaining notes are on the crystal's structure and ground state.", "The magnetic order is undecided, since the lowest states are too close to rank with confidence."]}, "run_times": {"this_property": ["The learned potential PET-OMat, first guess at the structure, which DFT may not use (18 atoms): 12 s on 4 vCPUs (AMD EPYC).", "The learned potential PET-OMat, screening and relaxations of candidate slabs, 4 runs: from 50 s (at most 96 atoms, 1 face) to 5.2 min (at most 96 atoms, 12 faces) on 16 vCPUs, summing to 11 min.", "r²SCAN+U relaxation in a fixed cell, 10 runs (8 k-points, spin-polarised, cell with vacuum): from 43 s (54 atoms, 5 steps) to 6.5 min (90 atoms, 5 steps) on 16 vCPUs, summing to 26 min.", "r²SCAN+U single point, 17 runs (spin-polarised, cell with vacuum): from 24 s (54 atoms, 8 k-points) to 4.0 min (90 atoms, 8 k-points) on 16 vCPUs, summing to 27 min.", "r²SCAN+U single point, 3 runs (18 atoms, spin-polarised): from 27 s (48 k-points) to 73 s (56 k-points) on 4 vCPUs (Intel Xeon), summing to 2.6 min.", "r²SCAN+U single point with band energies, 5 runs (90 atoms, 8 k-points, bands at 22 k-points, spin-polarised, cell with vacuum): 2.5 to 6.6 min each on 16 vCPUs, summing to 21 min.", "r²SCAN+U single point with band energies (18 atoms, 32 k-points, bands at 1 k-point, spin-polarised): 11 s on 4 vCPUs (Intel Xeon).", "HSE06 single point with band energies (18 atoms, 32 k-points, bands at 2 k-points, spin-polarised): 63 s on 16 vCPUs (AMD EPYC).", "HSE06 single point, 5 runs (54 atoms, spin-polarised, cell with vacuum): from 3.0 min (3 k-points) to 6.9 min (6 k-points) on 16 vCPUs, summing to 23 min.", "Together these used 29 vCPU-hours.", "These runs were for 5 cuts of its faces together."]}}